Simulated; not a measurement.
{"subject": "A step of wet etching: the Ge–O bond of Ge(OGeH₃)(OH)₂–OGeH₃, attacked in water by H₂O₂, keeping its O–O bond, with 3 further water molecules", "context": "The cluster is a free molecule that stands for one site of GeO₂, with no lattice to hold it. The etchant is met in peroxide baths. Clusters and etchants are crossed systematically, so this needn't be a workable etch, and one step's rate isn't a film's etch rate.", "cluster_smiles": "[OH][Ge:1]([OH])([O][GeH3])[O:2][GeH3]", "etchant_smiles": "[OH:3]O", "numbered_atoms": "1 is the centre, 2 leaves it, and 3 or an atom like it attacks. Protons on N, O, S and halogens are free to move, so the names are of the starting forms.", "total_charge": 0, "method": {"search": "A learned potential (OrbMol-v2), with a correction for the solvent that we fitted to DFT, searched at random for the complexes, intermediates and saddles, with protons passing directly or by way of the other molecules. It kept only paths on which the named etchant breaks the named bond, though a water may bind the centre too, and which leave the cluster's other bonds whole. So an attack by another of the molecules, on another bond or on a capping group may be faster. Most of that search ran on a quicker network that we taught to copy the potential, which then refined the lowest. All structures are closed shells, so no path by way of radicals, or of the solid's own electrons and holes, was searched.", "structures_and_vibrations": "B3LYP-D4 in PySCF, in a C-PCM continuum of water with SMD's radii (but at least 2 Å for metals), then converged the lowest candidates, followed each saddle downhill to both its ends by relaxations in short steps, and gave the vibrations, by differences of its forces. Its basis is def2-SVP on H to F, and def2-TZVP on heavier atoms without the main groups' f functions, with diffuse functions on N, chalcogens and halogens. Every structure, vibration and energy here is from DFT or beyond. ", "energies": "Final energies are single points by PySCF, in the def2-TZVPD basis with density fitting, in SMD's continuum of water at 25 °C, with SMD18's radii for Br and I and at least 2 Å for each metal. Elements past Kr have def2's scalar-relativistic core potentials, and there is no other relativity, no spin–orbit coupling and no counterpoise correction. The second continuum is C-PCM, with 1.2 times the van der Waals radii (1.32 Å for H, and at least 2.4 Å for metals) and no surface tensions. The values in a vacuum are on the same structures. There most ions with two or more negative charges don't bind their last electrons, which only the basis holds in. CCSD(T) is a composite estimate of its basis limit in a vacuum, with ωB97M-V's solvation energy added: Hartree–Fock in quadruple zeta, MP2's correlation extrapolated from triple and quadruple zeta (both by PySCF), and Psi4's DLPNO-CCSD(T) less its local MP2 in triple zeta, with its normal cut-offs, but for a tight one on pairs and looser ones on triples. The bases are jun-cc-pV(n+d)Z for H, B to F and Al to Cl, cc-pwCVnZ for the d block, and aug-cc-pwCVnZ less its highest diffuse shell for the heavier p block, with core potentials from Cu on. The d block's outer cores and the heavier p block's d shells are correlated, and other cores are frozen. On 14 small reactions of ours, the local approximation was 0.014 eV (0.6% of their mean size) from canonical CCSD(T) on average, and at most 0.04 eV (3%), and bound every complex a little too weakly.", "charges_and_bond_orders": "Charges, Wiberg's bond orders (both in intrinsic atomic orbitals) and frontier levels are ωB97M-V's in SMD. Atoms are numbered by their lines in that point's own structure, and angles are in degrees.", "free_energies": "A free energy adds to each method's energy the zero-point and thermal terms of a rigid rotor and harmonic oscillator, with Grimme's free-rotor entropy for soft modes, at 1 mol/L. Each state is the lowest arrangement that was found for it, with no symmetry number or entropy of conformers, so values are for one bond. Changes of conformer and of hydrogen bonds, the moves of protons away from an intermediate's centre or within the reactants' and products' complexes, and a metal's uptake of water are all taken to be fast.", "barriers_and_rates": "The barrier is the largest rise in free energy along the path, from the separate reactants, their complex, or any intermediate that is reached before that rise's top. B3LYP-D4, with estimated thermal terms, judges which minima off the path are so reached. But where such a minimum seemed deep enough to raise the barrier, and its way in lay within about 30 kJ/mol of that top, ωB97M-V at 25 °C settles it for all methods. Every method's barrier is along the path that is lowest by ωB97M-V, which needn't be its own lowest. Rates are Eyring's, with no tunnelling or recrossing. The continuum is that of pure water at 25 °C at every temperature, which is a rough stand-in for a hot or concentrated bath, and its own entropy is counted in the energy. Bringing molecules together costs a gas's entropy here, so a barrier from the separate reactants probably grows too fast with temperature, by roughly 15 kJ/mol in 100 K, and these rates give no reliable activation energy."}, "known_errors": "These calculations missed their check against measurements, in every method. On 31 measured rates of molecules in water, ωB97M-V's barriers are 13 kJ/mol (17%) off on average, which is over a hundredfold in rate. It orders 49 of 53 clearly different pairs of molecules' rates rightly, but its differences are about as far off as the measured ones are large. Against 19 etch rates of Si, Ge and their compounds, each taken as one site's barrier, it's 27 kJ/mol (30%) off, and orders only 16 of 21 clear pairs rightly, so it doesn't predict selectivities. Its 22 activation energies are 30 kJ/mol (51%) too low on average. No molecule tested an oxidation, fluoride's attack on Si, or any bond of Si or Ge but Si–O, and nothing tested HfO₂, ZrO₂, a low-k film or any III–V compound but AlN. In our own tests, three new searches in place of the one, with an earlier and less thorough way of following them up, moved 102 barriers by 4 kJ/mol (6%) on average, 13 of them by over 10, and by at most 26. Converging and vibrating the structures again in a triple-zeta basis on every atom moved 21 smaller cases' barriers by 1.2 kJ/mol (1.4%) on average, and by at most 4. The forces leave out the grid's response. Adding it, on a finer grid, moved 34 structures' free energies by 0.3 kJ/mol on average (0.4% of a typical barrier), and by at most 3.", "separate_reactants": {"about": "The zero of every level is the cluster alone at 1 mol/L, and the etchant together with its waters at 1 mol/L, each in the continuum.", "cluster": {"centre": "Ge2", "centre's_charge": 1.76, "centre's_neighbours": [{"atoms": "Ge2–O6", "group": "O(Ge), which leaves", "length_ang": 1.757, "bond_order": 0.79, "charge": -0.94, "hydrogen_bonds_accepted": 0}, {"atoms": "Ge2–O1", "group": "OH", "length_ang": 1.782, "bond_order": 0.76, "charge": -0.87, "hydrogen_bonds_accepted": 0, "angle_from_the_leaving_atom": 114}, {"atoms": "Ge2–O3", "group": "OH", "length_ang": 1.782, "bond_order": 0.76, "charge": -0.87, "hydrogen_bonds_accepted": 0, "angle_from_the_leaving_atom": 103}, {"atoms": "Ge2–O4", "group": "O(Ge)", "length_ang": 1.758, "bond_order": 0.8, "charge": -0.94, "hydrogen_bonds_accepted": 0, "angle_from_the_leaving_atom": 114}], "highest_filled_eV": -10.686, "lowest_empty_eV": 0.555}, "etchant_with_its_waters": {"molecules": "H₂O₂ + 3 H₂O", "highest_filled_eV": -10.452}}, "mechanism": "associative: the centre takes a new group, and the bond breaks afterwards", "lowest_path_found": [{"point": "the reactants' complex", "molecules": "Ge₃H₈O₄ + H₂O₂ + 3 H₂O", "free_energy_at_25_C_kJ_per_mol": {"ωB97M-V": 16.7, "PBE0-D3(BJ)": 11.7, "r²SCAN-D4": 9.2, "LC-ωPBE-D3(BJ)": 18.0, "ωB97M-V in C-PCM": 27.8}, "energy_without_thermal_terms_by_ωB97M-V_kJ_per_mol": -50.0, "centre": "Ge2", "centre's_charge": 1.76, "centre's_neighbours": [{"atoms": "Ge2–O6", "group": "O(Ge), which leaves", "length_ang": 1.783, "bond_order": 0.73, "charge": -0.9, "hydrogen_bonds_accepted": 2}, {"atoms": "Ge2–O1", "group": "OH", "length_ang": 1.776, "bond_order": 0.78, "charge": -0.86, "hydrogen_bonds_accepted": 0, "angle_from_the_leaving_atom": 112}, {"atoms": "Ge2–O3", "group": "OH", "length_ang": 1.764, "bond_order": 0.81, "charge": -0.88, "hydrogen_bonds_accepted": 0, "angle_from_the_leaving_atom": 109}, {"atoms": "Ge2–O4", "group": "O(Ge)", "length_ang": 1.761, "bond_order": 0.78, "charge": -0.91, "hydrogen_bonds_accepted": 1, "angle_from_the_leaving_atom": 110}]}, {"point": "saddle 1", "what": "Between the two ends of its descents, Ge2–O8 forms and H26 moves from O8 to O11.", "unstable_mode_per_cm": "376i", "that_mode_mostly_changes": ["O8–H26", "O11–H26"], "free_energy_at_25_C_kJ_per_mol": {"ωB97M-V": 58.1, "PBE0-D3(BJ)": 55.1, "r²SCAN-D4": 37.6, "LC-ωPBE-D3(BJ)": 61.4, "ωB97M-V in C-PCM": 54.3}, "energy_without_thermal_terms_by_ωB97M-V_kJ_per_mol": -2.6, "centre": "Ge2", "centre's_charge": 1.7, "centre's_neighbours": [{"atoms": "Ge2–O6", "group": "O(Ge), which leaves", "length_ang": 1.798, "bond_order": 0.71, "charge": -0.92, "hydrogen_bonds_accepted": 1}, {"atoms": "Ge2–O1", "group": "OH", "length_ang": 1.82, "bond_order": 0.68, "charge": -0.84, "hydrogen_bonds_accepted": 1, "angle_from_the_leaving_atom": 119}, {"atoms": "Ge2–O3", "group": "OH", "length_ang": 1.808, "bond_order": 0.72, "charge": -0.88, "hydrogen_bonds_accepted": 0, "angle_from_the_leaving_atom": 119}, {"atoms": "Ge2–O4", "group": "O(Ge)", "length_ang": 1.836, "bond_order": 0.65, "charge": -0.96, "hydrogen_bonds_accepted": 0, "angle_from_the_leaving_atom": 94}, {"atoms": "Ge2–O8", "group": "O(O)", "length_ang": 2.04, "bond_order": 0.39, "charge": -0.43, "hydrogen_bonds_accepted": 1, "angle_from_the_leaving_atom": 88}], "other_changing_bonds": [{"atoms": "O8–H26", "length_ang": 1.244, "bond_order": 0.38}, {"atoms": "O11–H26", "length_ang": 1.173, "bond_order": 0.46}]}, {"point": "intermediate 1", "what": "an adduct", "molecules": "Ge₃H₉O₆⁻ + H₃O⁺ + 2 H₂O", "free_energy_at_25_C_kJ_per_mol": {"ωB97M-V": 52.4, "PBE0-D3(BJ)": 47.9, "r²SCAN-D4": 30.6, "LC-ωPBE-D3(BJ)": 55.8, "ωB97M-V in C-PCM": 46.6}, "energy_without_thermal_terms_by_ωB97M-V_kJ_per_mol": -12.6, "centre": "Ge2", "centre's_charge": 1.7, "centre's_neighbours": [{"atoms": "Ge2–O6", "group": "O(Ge), which leaves", "length_ang": 1.888, "bond_order": 0.55, "charge": -0.88, "hydrogen_bonds_accepted": 1}, {"atoms": "Ge2–O1", "group": "OH", "length_ang": 1.813, "bond_order": 0.71, "charge": -0.87, "hydrogen_bonds_accepted": 0, "angle_from_the_leaving_atom": 89}, {"atoms": "Ge2–O3", "group": "OH", "length_ang": 1.816, "bond_order": 0.7, "charge": -0.84, "hydrogen_bonds_accepted": 1, "angle_from_the_leaving_atom": 90}, {"atoms": "Ge2–O4", "group": "O(Ge)", "length_ang": 1.807, "bond_order": 0.69, "charge": -0.92, "hydrogen_bonds_accepted": 1, "angle_from_the_leaving_atom": 93}, {"atoms": "Ge2–O8", "group": "O(O)", "length_ang": 1.962, "bond_order": 0.5, "charge": -0.55, "hydrogen_bonds_accepted": 0, "angle_from_the_leaving_atom": 172}], "imaginary_modes_counted_as_real_per_cm": ["52i"]}, {"point": "saddle 2", "what": "Between the two ends of its descents, H24 moves from O10 to O6.", "unstable_mode_per_cm": "375i", "that_mode_mostly_changes": ["O6–H24", "O10–H24"], "free_energy_at_25_C_kJ_per_mol": {"ωB97M-V": 57.4, "PBE0-D3(BJ)": 53.4, "r²SCAN-D4": 36.8, "LC-ωPBE-D3(BJ)": 60.4, "ωB97M-V in C-PCM": 57.5}, "energy_without_thermal_terms_by_ωB97M-V_kJ_per_mol": -5.7, "centre": "Ge2", "centre's_charge": 1.7, "centre's_neighbours": [{"atoms": "Ge2–O6", "group": "O(Ge), which leaves", "length_ang": 1.916, "bond_order": 0.53, "charge": -0.87, "hydrogen_bonds_accepted": 1}, {"atoms": "Ge2–O1", "group": "OH", "length_ang": 1.814, "bond_order": 0.7, "charge": -0.84, "hydrogen_bonds_accepted": 1, "angle_from_the_leaving_atom": 89}, {"atoms": "Ge2–O3", "group": "OH", "length_ang": 1.809, "bond_order": 0.72, "charge": -0.88, "hydrogen_bonds_accepted": 0, "angle_from_the_leaving_atom": 93}, {"atoms": "Ge2–O4", "group": "O(Ge)", "length_ang": 1.806, "bond_order": 0.69, "charge": -0.92, "hydrogen_bonds_accepted": 1, "angle_from_the_leaving_atom": 91}, {"atoms": "Ge2–O8", "group": "O(O)", "length_ang": 1.95, "bond_order": 0.51, "charge": -0.55, "hydrogen_bonds_accepted": 0, "angle_from_the_leaving_atom": 175}], "other_changing_bonds": [{"atoms": "O6–H24", "length_ang": 1.29, "bond_order": 0.35}, {"atoms": "O10–H24", "length_ang": 1.143, "bond_order": 0.49}]}, {"point": "intermediate 2", "what": "an adduct", "molecules": "Ge₃H₁₀O₆ + 3 H₂O", "free_energy_at_25_C_kJ_per_mol": {"ωB97M-V": 37.5, "PBE0-D3(BJ)": 39.8, "r²SCAN-D4": 27.0, "LC-ωPBE-D3(BJ)": 43.0, "ωB97M-V in C-PCM": 35.2}, "energy_without_thermal_terms_by_ωB97M-V_kJ_per_mol": -31.0, "centre": "Ge2", "centre's_charge": 1.71, "centre's_neighbours": [{"atoms": "Ge2–O6", "group": "OH(Ge), which leaves", "length_ang": 1.987, "bond_order": 0.42, "charge": -0.78, "hydrogen_bonds_accepted": 0}, {"atoms": "Ge2–O1", "group": "OH", "length_ang": 1.81, "bond_order": 0.71, "charge": -0.85, "hydrogen_bonds_accepted": 1, "angle_from_the_leaving_atom": 87}, {"atoms": "Ge2–O3", "group": "OH", "length_ang": 1.799, "bond_order": 0.73, "charge": -0.86, "hydrogen_bonds_accepted": 0, "angle_from_the_leaving_atom": 84}, {"atoms": "Ge2–O4", "group": "O(Ge)", "length_ang": 1.79, "bond_order": 0.72, "charge": -0.92, "hydrogen_bonds_accepted": 1, "angle_from_the_leaving_atom": 92}, {"atoms": "Ge2–O8", "group": "O(O)", "length_ang": 1.911, "bond_order": 0.56, "charge": -0.56, "hydrogen_bonds_accepted": 0, "angle_from_the_leaving_atom": 172}], "imaginary_modes_counted_as_real_per_cm": ["8i"]}, {"point": "saddle 3", "what": "Between the two ends of its descents, Ge2–O6 breaks.", "unstable_mode_per_cm": "55i", "that_mode_mostly_changes": ["Ge2–O6"], "free_energy_at_25_C_kJ_per_mol": {"ωB97M-V": 46.3, "PBE0-D3(BJ)": 51.0, "r²SCAN-D4": 40.3, "LC-ωPBE-D3(BJ)": 54.1, "ωB97M-V in C-PCM": 41.0}, "energy_without_thermal_terms_by_ωB97M-V_kJ_per_mol": -20.5, "centre": "Ge2", "centre's_charge": 1.73, "centre's_neighbours": [{"atoms": "Ge2–O6", "group": "OH(Ge), which leaves", "length_ang": 2.549, "bond_order": 0.15, "charge": -0.84, "hydrogen_bonds_accepted": 0}, {"atoms": "Ge2–O1", "group": "OH", "length_ang": 1.778, "bond_order": 0.78, "charge": -0.86, "hydrogen_bonds_accepted": 0, "angle_from_the_leaving_atom": 77}, {"atoms": "Ge2–O3", "group": "OH", "length_ang": 1.774, "bond_order": 0.78, "charge": -0.84, "hydrogen_bonds_accepted": 1, "angle_from_the_leaving_atom": 83}, {"atoms": "Ge2–O4", "group": "O(Ge)", "length_ang": 1.768, "bond_order": 0.76, "charge": -0.9, "hydrogen_bonds_accepted": 1, "angle_from_the_leaving_atom": 81}, {"atoms": "Ge2–O8", "group": "O(O)", "length_ang": 1.84, "bond_order": 0.65, "charge": -0.54, "hydrogen_bonds_accepted": 0, "angle_from_the_leaving_atom": 170}]}, {"point": "the products' complex", "molecules": "Ge₂H₆O₅ + GeH₄O + 3 H₂O", "free_energy_at_25_C_kJ_per_mol": {"ωB97M-V": 34.7, "PBE0-D3(BJ)": 28.9, "r²SCAN-D4": 22.0, "LC-ωPBE-D3(BJ)": 38.7, "ωB97M-V in C-PCM": 33.6}, "energy_without_thermal_terms_by_ωB97M-V_kJ_per_mol": -24.2, "centre": "Ge2", "centre's_charge": 1.77, "centre's_neighbours": [{"atoms": "Ge2–O6", "group": "OH(Ge), which leaves", "length_ang": 3.597, "bond_order": 0, "charge": -0.81, "hydrogen_bonds_accepted": 2}, {"atoms": "Ge2–O1", "group": "OH", "length_ang": 1.756, "bond_order": 0.83, "charge": -0.88, "hydrogen_bonds_accepted": 0}, {"atoms": "Ge2–O3", "group": "OH", "length_ang": 1.772, "bond_order": 0.79, "charge": -0.86, "hydrogen_bonds_accepted": 0}, {"atoms": "Ge2–O4", "group": "O(Ge)", "length_ang": 1.754, "bond_order": 0.8, "charge": -0.92, "hydrogen_bonds_accepted": 1}, {"atoms": "Ge2–O8", "group": "O(O)", "length_ang": 1.827, "bond_order": 0.65, "charge": -0.51, "hydrogen_bonds_accepted": 1}]}], "barrier": {"at_25_C_kJ_per_mol": {"ωB97M-V": 58.1, "PBE0-D3(BJ)": 55.1, "r²SCAN-D4": 40.3, "LC-ωPBE-D3(BJ)": 61.4, "ωB97M-V in C-PCM": 57.5}, "range_over_the_methods_kJ_per_mol": 21.1, "that_range_as_percent_of_ωB97M-V's_barrier": 36, "by_ωB97M-V_it_runs": "from the separate reactants to saddle 1", "its_parts_by_ωB97M-V_kJ_per_mol": {"energy_in_a_vacuum": -77.6, "the_continuum": 75.0, "zero_point_energy": 1.1, "thermal_enthalpy": -4.2, "minus_T_times_entropy": 63.8}, "the_same_rise_by_the_structures'_B3LYP-D4_kJ_per_mol": 53.5}, "rates": [{"celsius": 25, "barrier_by_ωB97M-V_kJ_per_mol": 58.1, "log10_of_the_rate_per_second_with_1_mol_per_L_of_etchant": {"ωB97M-V": 2.6, "PBE0-D3(BJ)": 3.1, "r²SCAN-D4": 5.7, "LC-ωPBE-D3(BJ)": 2.0, "ωB97M-V in C-PCM": 2.7}, "log10_of_the_dilute_rate_constant_from_the_separate_reactants_by_ωB97M-V_L_per_mol_s": 2.6}, {"celsius": 80, "barrier_by_ωB97M-V_kJ_per_mol": 70.1, "log10_of_the_rate_per_second_with_1_mol_per_L_of_etchant": {"ωB97M-V": 2.5, "PBE0-D3(BJ)": 2.9, "r²SCAN-D4": 5.2, "LC-ωPBE-D3(BJ)": 2.0, "ωB97M-V in C-PCM": 2.5}}], "net_reaction": {"about": "That bond's reaction with the neutral reagent, between separate molecules in the continuum with no explicit water, each at 1 mol/L but for water, which is pure. Against eight measured equilibria, ωB97M-V's net reactions are 28 kJ/mol (109%) too favourable for the four in which HF replaces a borate's OH, and 6 (47%) off on average for the rest.", "smiles": "OO + [OH][Ge]([OH])([O][GeH3])[O][GeH3] >> O[O][Ge]([OH])([OH])[O][GeH3] + [OH][GeH3]", "free_energy_at_25_C_kJ_per_mol": {"ωB97M-V": 15.4, "PBE0-D3(BJ)": 15.7, "r²SCAN-D4": 11.2, "LC-ωPBE-D3(BJ)": 19.6, "CCSD(T)": 15.1, "ωB97M-V in C-PCM": 19.1}, "energy_without_thermal_terms_by_ωB97M-V_kJ_per_mol": 21.4}, "other_saddles_or_held_points": {"about": "These are the structures' own B3LYP-D4 energies, with no thermal terms, above the reactants' complex. None is on the paths above.", "list": [{"between": ["intermediate 1", "an adduct"], "is_a_saddle": true, "energy_kJ_per_mol": 52.0, "changing_bonds_ang": ["O–H 1.49", "O–H 1.24", "O–H 1.19", "O–H 1.04"]}, {"between": ["intermediate 1", "an adduct"], "is_a_saddle": true, "energy_kJ_per_mol": 55.1, "changing_bonds_ang": ["Ge–O 2.04", "O–H 1.24", "O–H 1.18"]}, {"between": ["intermediate 1", "an adduct"], "is_a_saddle": true, "energy_kJ_per_mol": 58.7, "changing_bonds_ang": ["O–H 1.25", "O–H 1.18"]}, {"between": ["intermediate 2", "an adduct"], "is_a_saddle": true, "energy_kJ_per_mol": 59.9, "changing_bonds_ang": ["O–H 1.21", "O–H 1.53", "O–H 1.03", "O–H 1.20"]}, {"between": ["an adduct", "an adduct"], "is_a_saddle": true, "energy_kJ_per_mol": 60.3, "changing_bonds_ang": ["O–H 1.23", "O–H 1.53", "O–H 1.03", "O–H 1.19"]}, {"between": ["the reactants' complex", "an adduct"], "is_a_saddle": true, "energy_kJ_per_mol": 65.6, "changing_bonds_ang": ["Ge–O 1.96", "O–H 1.53", "O–H 1.52", "O–H 1.03", "O–H 1.18", "O–H 1.03", "O–H 1.24"]}, {"between": ["the reactants' complex", "an adduct"], "is_a_saddle": true, "energy_kJ_per_mol": 73.0, "changing_bonds_ang": ["O–H 1.35", "Ge–O 1.97", "O–H 2.05", "O–H 1.09"]}, {"between": ["intermediate 1", "a side reaction's product"], "is_a_saddle": true, "energy_kJ_per_mol": 78.1, "changing_bonds_ang": ["Ge–O 1.91", "O–H 1.19", "O–H 1.56", "O–H 1.02", "O–H 1.22"]}]}, "starts_in_the_search": 32188, "series": ["Ge(OH)–OGeH₃, with OH or OGeH₃ on the centre, in which what changes is the number of OGeH₃ groups on the centre", "Ge(OGeH₃)(OH)₂–OGeH₃ with each etchant"], "structures_ang": {"the separate cluster": ["O -1.786 -1.511 1.162", "Ge -1.208 -0.188 0.117", "O -2.558 0.768 -0.544", "O -0.301 -1.041 -1.124", "Ge 1.072 -0.433 -2.169", "O -0.264 1.023 0.970", "Ge 1.328 0.839 1.852", "H -2.371 -1.189 1.867", "H -3.174 0.222 -1.059", "H 2.265 -0.164 -1.240", "H 1.317 -1.597 -3.135", "H 0.587 0.843 -2.875", "H 1.743 -0.637 1.767", "H 1.042 1.293 3.290", "H 2.304 1.771 1.123"], "the reactants' complex": ["O 2.912 0.921 -0.832", "Ge 1.209 0.837 -0.331", "O 0.617 2.428 0.147", "O 0.314 0.272 -1.739", "Ge 0.464 -1.317 -2.649", "O 0.974 -0.294 1.027", "Ge 2.231 -1.419 1.785", "O -1.310 1.896 2.018", "O -0.746 0.871 2.861", "O -2.941 0.491 0.503", "O -1.394 -1.792 0.687", "O -2.180 1.408 -1.997", "H 3.494 1.270 -0.137", "H -0.099 2.339 0.829", "H -0.876 -1.422 -3.384", "H 1.663 -1.166 -3.596", "H 0.673 -2.419 -1.601", "H 1.452 -2.051 2.941", "H 3.396 -0.533 2.240", "H 2.629 -2.420 0.693", "H -1.991 1.388 1.466", "H -0.089 0.431 2.263", "H -2.472 -0.377 0.531", "H -2.743 0.845 -0.398", "H -0.542 -1.310 0.767", "H -1.310 -2.303 -0.132", "H -2.075 2.371 -2.009", "H -1.260 1.054 -1.952"], "saddle 1": ["O -1.490 -0.716 -0.289", "Ge 0.061 -0.545 0.648", "O 0.103 -1.014 2.394", "O 0.861 -2.049 -0.036", "Ge 0.521 -3.803 0.194", "O 1.331 0.560 0.020", "Ge 3.008 -0.003 -0.444", "O -0.928 1.098 1.344", "O -0.121 1.873 2.247", "O 0.679 2.777 -1.387", "O -1.674 2.756 -0.248", "O -3.135 1.019 -1.588", "H -1.435 -1.514 -0.839", "H 0.695 2.535 -2.325", "H 0.646 -4.136 1.695", "H 1.591 -4.529 -0.638", "H -0.901 -4.105 -0.319", "H 2.937 -0.749 -1.783", "H 3.769 1.327 -0.581", "H 3.570 -0.867 0.693", "H 0.616 -1.829 2.507", "H -0.513 1.650 3.110", "H -4.043 0.912 -1.265", "H 0.939 1.951 -0.898", "H -0.836 2.879 -0.796", "H -1.331 1.951 0.533", "H -2.604 0.325 -1.120", "H -2.315 2.245 -0.828"], "intermediate 1": ["O 1.582 -2.168 0.657", "Ge 0.326 -1.087 -0.077", "O -1.470 -1.355 -0.099", "O 0.914 0.401 -0.918", "Ge 1.973 0.402 -2.403", "O 0.159 -0.213 1.587", "Ge 1.519 -0.028 2.796", "O 0.531 -2.212 -1.671", "O -0.631 -2.187 -2.536", "O -3.448 0.270 0.725", "O -1.431 1.640 1.638", "O -0.311 2.740 -0.429", "H 1.861 -2.850 0.027", "H -1.688 -1.728 -0.975", "H 3.171 -0.524 -2.147", "H 1.134 -0.045 -3.613", "H 2.391 1.876 -2.526", "H 2.806 0.302 2.027", "H 1.625 -1.336 3.592", "H 1.056 1.144 3.675", "H 0.154 1.889 -0.662", "H -0.431 -1.468 -3.164", "H -3.983 -0.173 1.403", "H -2.787 -0.407 0.420", "H -2.305 1.220 1.352", "H -0.715 0.788 1.647", "H -0.901 2.924 -1.175", "H -1.103 2.185 0.848"], "saddle 2": ["O 0.282 -1.882 0.612", "Ge -0.271 -0.239 1.146", "O -1.551 0.065 2.388", "O 0.610 1.172 0.444", "Ge 1.478 2.458 1.400", "O -1.528 -0.237 -0.299", "Ge -2.793 1.064 -0.585", "O 0.890 -0.320 2.711", "O 2.134 -0.999 2.410", "O -0.558 -0.859 -2.439", "O 0.346 -3.217 -1.727", "O 1.374 0.869 -2.121", "H 1.096 -2.082 1.111", "H -2.448 -0.036 2.036", "H 2.813 1.880 1.899", "H 0.566 2.901 2.553", "H 1.700 3.573 0.366", "H -2.132 2.429 -0.348", "H -3.925 0.788 0.417", "H -3.223 0.851 -2.041", "H -0.212 -1.797 -2.327", "H 2.727 -0.278 2.125", "H 0.249 -0.250 -2.456", "H -1.031 -0.600 -1.432", "H 0.310 -2.840 -0.810", "H -0.320 -3.921 -1.746", "H 1.149 1.008 -1.161", "H 2.269 0.498 -2.124"], "intermediate 2": ["O -0.550 -1.855 0.623", "Ge -0.204 -0.174 1.199", "O -1.169 0.796 2.367", "O 1.122 0.631 0.307", "Ge 1.076 2.179 -0.655", "O -1.554 0.457 -0.115", "Ge -3.087 1.471 0.163", "O 0.893 -0.779 2.643", "O 1.559 -2.036 2.351", "O -1.273 -0.350 -2.574", "O 0.519 -2.270 -1.886", "O 3.336 -0.888 0.641", "H 0.028 -2.442 1.150", "H -0.877 0.630 3.277", "H 2.541 2.637 -0.644", "H 0.144 3.161 0.068", "H 0.589 1.850 -2.073", "H -2.613 2.820 0.701", "H -3.956 0.674 1.137", "H -3.676 1.553 -1.250", "H -0.864 0.365 -3.086", "H 2.314 -1.748 1.770", "H -0.565 -1.038 -2.473", "H -1.439 0.148 -1.075", "H 0.188 -2.166 -0.961", "H 1.433 -1.946 -1.858", "H 3.483 -1.414 -0.159", "H 2.600 -0.265 0.410"], "saddle 3": ["O -1.809 -0.585 -2.066", "Ge -1.082 -0.548 -0.444", "O -0.100 -1.932 0.073", "O -0.530 0.986 0.239", "Ge -1.491 2.535 0.456", "O 0.903 -0.128 -1.988", "Ge 1.272 1.616 -2.422", "O -2.685 -0.900 0.388", "O -2.545 -0.795 1.828", "O -1.403 -3.244 2.104", "O 1.908 0.907 1.491", "O 2.522 -1.231 -0.045", "H -1.101 -0.535 -2.730", "H 3.281 -1.782 0.197", "H -2.557 2.564 -0.648", "H -0.433 3.632 0.304", "H -2.097 2.476 1.865", "H 1.994 2.266 -1.235", "H 2.156 1.576 -3.680", "H -0.106 2.224 -2.698", "H 0.879 -1.775 0.054", "H -2.224 -1.705 2.071", "H -0.786 -2.913 1.410", "H -0.862 -3.343 2.902", "H 1.013 0.965 1.076", "H 1.740 0.697 2.421", "H 2.477 -0.483 0.606", "H 1.663 -0.544 -1.529"], "the products' complex": ["O 1.439 0.870 -1.261", "Ge 0.275 1.801 -0.333", "O 0.397 3.513 -0.770", "O 0.495 1.638 1.400", "Ge -0.232 2.610 2.784", "O 1.017 -1.700 -0.693", "Ge 2.310 -2.973 -0.934", "O -1.428 1.193 -0.596", "O -1.703 1.112 -2.018", "O -2.432 -0.889 0.951", "O -1.142 -1.463 -2.313", "O 0.186 -1.161 1.810", "H 1.338 -0.112 -1.089", "H 0.353 3.664 -1.729", "H -0.203 1.619 3.951", "H 0.691 3.818 2.990", "H -1.651 3.009 2.356", "H 2.500 -3.000 -2.455", "H 1.765 -4.297 -0.377", "H 3.567 -2.504 -0.186", "H -2.159 -0.140 0.376", "H -1.505 0.141 -2.199", "H 0.416 -0.208 1.810", "H -3.050 -0.502 1.590", "H -0.345 -1.609 -1.739", "H -0.855 -1.693 -3.209", "H 0.739 -1.585 0.259", "H -0.783 -1.153 1.625"]}, "run_times": ["search by a learned potential (OrbMol-v2) plus a model of solvation, 3 runs (28 atoms): 691 to 1,293 s each on 32 vCPUs (AMD EPYC, Intel Xeon).", "convergence of saddles, with the descents to their ends, by B3LYP-D4 in C-PCM water, in PySCF, 21 runs (28 atoms): 446 to 3,402 s each on 16 vCPUs (AMD EPYC, Intel Xeon).", "relaxation of the lowest candidates by B3LYP-D4 in C-PCM water, in PySCF, 6 runs (28 atoms): 400 to 822 s each on 16 vCPUs (AMD EPYC, Intel Xeon).", "vibrations by B3LYP-D4 in C-PCM water, in PySCF, 7 runs (28 atoms): 654 to 1,252 s each on 32 vCPUs (AMD EPYC, Intel Xeon).", "def2-TZVPD single points in PySCF, in four functionals in SMD water, and in ωB97M-V also in C-PCM and a vacuum, 13 runs (28 atoms): 630 to 1,004 s each on 8 vCPUs (AMD EPYC, Intel Xeon).", "search by a learned potential (OrbMol-v2) plus a model of solvation, 3 runs (13 to 15 atoms): 96 to 171 s each on 16 vCPUs (AMD EPYC, Intel Xeon).", "relaxation of the lowest candidates by B3LYP-D4 in C-PCM water, in PySCF (15 atoms): 346 s on 8 vCPUs (Intel Xeon).", "vibrations by B3LYP-D4 in C-PCM water, in PySCF, 2 runs (13 to 15 atoms): 183 to 211 s each on 16 vCPUs (AMD EPYC).", "relaxation of the lowest candidates by B3LYP-D4 in C-PCM water, in PySCF, 4 runs (4 to 13 atoms): 19 to 346 s each on 4 vCPUs (AMD EPYC, Intel Xeon).", "vibrations by B3LYP-D4 in C-PCM water, in PySCF, 3 runs (4 to 13 atoms): 13 to 184 s each on 4 vCPUs (AMD EPYC, Intel Xeon).", "search by a learned potential (OrbMol-v2) plus a model of solvation, 2 runs (4 to 6 atoms): 14 to 60 s each on 4 vCPUs (AMD EPYC).", "def2-TZVPD single points in PySCF, in four functionals in SMD water, and in ωB97M-V also in C-PCM and a vacuum, 5 runs (4 to 15 atoms): 22 to 378 s each on 4 vCPUs (AMD EPYC, Intel Xeon)."]}